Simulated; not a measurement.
{"formula": "Co2MnSi", "space_group": "Fm-3m", "property": "relaxed structure and ground state", "method": {"name": "BLYP", "program": "dft", "in_general": "The crystal is relaxed with density functional theory in a plane-wave PAW code, using BLYP, a GGA functional, with spin. DFT starts from a learned potential's guess (PET-MAD or PET-OMat) where that lies near the starting structure, and from the starting structure too where the guess goes far. A few collinear magnetic orders are tried wherever a moment survives, and the relaxation keeps the starting symmetry unless such an order lowers it. All this is at 0 K, for perfectly ordered crystals, without zero-point energy, spin–orbit coupling, a Hubbard U or long-range dispersion forces."}, "structure": {"cell": {"a": 5.707}, "sites": [["Co", "8c", 0.25, 0.25, 0.25], ["Mn", "4a", 0, 0, 0], ["Si", "4b", 0.5, 0.5, 0.5]], "relaxed_in": "BLYP", "starting_structure": "a calculated one from the Materials Project", "before_relaxation": {"space_group": "Fm-3m", "cell": {"a": 5.585}, "sites": [["Co", "8c", 0.25, 0.25, 0.25], ["Mn", "4a", 0, 0, 0], ["Si", "4b", 0.5, 0.5, 0.5]]}}, "values": {"volume_Å3_per_atom": 11.62, "density_g_per_cm3": 7.18, "formation_energy_eV_per_atom": -0.271, "band_gap_eV": 0.0, "magnetic_order": "ferromagnetic", "net_spin_moment_μB_per_formula_unit": 5.0, "largest_atomic_spin_moment_μB": 2.94}, "notes_on_the_results": {"notes": ["Relaxed Co₂MnSi: space group Fm-3m, 4 atoms in the primitive cell, 11.62 Å³ per atom, 7.18 g/cm³", "Neighbours: Co has 4 Mn at 2.47 Å, 4 Si at 2.47 Å and 6 Co at 2.85 Å. Mn has 8 Co at 2.47 Å and 6 Si at 2.85 Å. Si has 8 Co at 2.47 Å and 6 Mn at 2.85 Å.", "Formation energy: −0.271 eV per atom, from ferromagnetic hcp Co (space group P6_3/mmc), α-Mn (space group I-43m, taken as ferrimagnetic, unlike the real metal) and Si (space group Fd-3m).", "Magnetism: ferromagnetic, with a net moment of 5.00 μB per formula unit (μ₀M = 1.254 T). The moments within atomic spheres, whose radii are about 0.4 of each atom's shortest bond and so grow with it, are Co 1.06, Mn 2.94, Si −0.05 μB.", "This is the lowest state found from nine collinear starts. On the structure relaxed from parallel spins, rougher runs with fewer k-points give the states these energies in meV per Co or Mn atom, by the share of pairs that are opposed: parallel, 0; 1/4 of Co–Mn at 2.47 Å, 1/3 of Co–Co at 2.85 Å and half of Mn–Mn at 4.04 Å, +111; 1/4 of Co–Mn at 2.47 Å, half of Co–Co at 2.85 Å and half of Mn–Mn at 4.04 Å (0.7 μB on Co), +135. With each relaxed and with the full k-points, the best other state of this shape lies 134 meV per Co or Mn atom higher. One opposed order ends in a cell of another shape, which differs from this one by a strain of up to 14%, and lies 101 meV per Co or Mn atom above this state. That isn't a coupling of the spins, and isn't counted as one. An order that turns over less often, as with two layers up and two down, or unevenly, as with one spin in four, lies closer to parallel spins, at +111 meV per Co or Mn atom in the rougher runs, but isn't counted as the best other state. The list leaves out further states, from +141 up.", "Band gap (BLYP): none, so it is a metal. The density of states at the Fermi level, averaged over about 0.1 eV, is 0.31 per eV per atom. Its spin polarisation is 100%, in favour of the majority spin. It is a half-metal: the minority spin has a gap of 0.76 eV, with the Fermi level 0.27 eV above the gap's lower edge."]}, "run_times": {"this_calculation": ["BLYP single point, 9 runs: from 5 s (4 atoms, 9×9×9 k-mesh, light settings) to 34 s (8 atoms, 864 k-points, spin-polarised) on 4 vCPUs, summing to 2.0 min.", "BLYP relaxation, 5 runs (spin-polarised): from 23 s (4 atoms, 1,024 k-points, 6 steps) to 80 s (8 atoms, 392 k-points, 9 steps) on 4 vCPUs (Intel Xeon), summing to 4.0 min.", "BLYP relaxation, 3 runs (8 atoms, spin-polarised): from 4 s (500 k-points, 6 steps) to 36 s (968 k-points, 5 steps) on 16 vCPUs, summing to 46 s.", "BLYP single point, 3 runs (spin-polarised, light settings): from 14 s (8 atoms, 432 k-points) to 25 s (4 atoms, 9×9×9 k-mesh) on 4 vCPUs, summing to 58 s.", "BLYP single point (16 atoms, 216 k-points, spin-polarised, light settings): 14 s on 16 vCPUs (Intel Xeon).", "BLYP single point with band energies, 2 runs (4 atoms, 17×17×17 k-mesh, spin-polarised): 18 s (bands at 5 k-points) and 26 s (bands at 145 k-points) on 4 vCPUs (Intel Xeon).", "Together these used 47 vCPU-minutes."]}}